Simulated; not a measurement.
{"formula": "NaBaScCl6", "space_group": "P-31c", "property": "spin–orbit splittings at the band edges", "method": {"name": "r²SCAN with spin–orbit coupling", "program": "dft", "known_error": "In our tests on 11 semiconductors with no atom heavier than tellurium, r²SCAN's split-off energies were typically 5% under the measured ones (in Carrier and Wei, arXiv:cond-mat/0403409), while its gaps are usually too narrow, and its spin splittings have had only one test against measurement (Sakano et al., arXiv:1205.3005)."}, "notes": ["The bands, and so the gap, were made self-consistent with spin–orbit coupling, with no atom moved.", "The crystal has an inversion, which with time reversal keeps every level twofold, so no band's spins are split.", "Coordinates of k are in the reciprocal axes of the conventional cell.", "The remaining notes are on the crystal's structure and ground state.", "The gap of a halide in r²SCAN+rVV10 is typically 25 to 35% too narrow, by our tests."], "values": {"r²SCAN_gap_without_the_coupling_eV": 4.56, "r²SCAN_gap_with_the_coupling_eV": 4.56, "valence_top_at": "near k = (0.29, 0, 0)", "conduction_bottom_at": "M", "valence_spin_splitting_meV": 0, "valence_spin_splitting_coefficient_α_eV_Å": 0, "conduction_spin_splitting_meV": 0, "conduction_spin_splitting_coefficient_α_eV_Å": 0}, "structure": {"cell": {"a": 6.846, "c": 12.788}, "sites": [["Na", "2c", "1/3", "2/3", 0.25], ["Ba", "2b", 0, 0, 0], ["Sc", "2d", "2/3", "1/3", 0.25], ["Cl", "12i", 0.0271, 0.3805, 0.6368]], "relaxed_in": "r²SCAN+rVV10", "starting_structure": "a calculated one from the Alexandria database"}, "ground_state": {"method": "r²SCAN+rVV10", "program": "dft", "energy_above_hull_meV_per_atom": 38, "magnetic_order": "none"}, "notes_on_the_results": {"notes": ["Without the coupling, neither edge is a threefold level that lies clear of the other bands, so no split-off energy is given."]}, "run_times": {"this_property": ["r²SCAN single point, 2 runs (18 atoms): 16 s (32 k-points) and 22 s (75 k-points) on 4 vCPUs (Intel Xeon).", "r²SCAN single point with band energies, 3 runs (18 atoms, 32 k-points): from 9 s (bands at 21 k-points) to 19 s (bands at 44 k-points) on 16 vCPUs (Intel Xeon), summing to 42 s.", "r²SCAN+SOC single point with band energies (18 atoms, 32 k-points, with a search for the band edges over many further k-points): 20 s on 16 vCPUs (Intel Xeon).", "Together these used 19 vCPU-minutes."]}}